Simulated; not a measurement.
{"formula": "BaMgF4", "space_group": "Cmc2_1", "property": "relaxed structure and ground state", "method": {"name": "r²SCAN+D4", "program": "dft", "in_general": "The crystal is relaxed with density functional theory in a plane-wave PAW code, using r²SCAN+D4, with spin. That is r²SCAN, a meta-GGA functional, with the D4 correction for dispersion forces. DFT starts from a learned potential's guess (PET-MAD or PET-OMat) where that lies near the starting structure, and from the starting structure too where the guess goes far. A few collinear magnetic orders are tried wherever a moment survives, and the relaxation keeps the starting symmetry unless such an order lowers it. All this is at 0 K, for perfectly ordered crystals, without zero-point energy, spin–orbit coupling or a Hubbard U. D4 adds an attraction between pairs of atoms, whose strength goes by their elements, their numbers of neighbours and their estimated charges, and a term for triples. For many elements the pairs' strength can change abruptly with the number of neighbours, which put steps of up to 40 meV per atom in the energies of their measured crystals as we scaled the cells. Such steps turned up with Be, Na, Mg, K, Ca, Cr, Mn, Fe, Co, Ni, Rb, Sr, Tc, Ru, Pd, In, Sn, Cs, Ba, Eu, Re, Os, Tl and Pb, though seldom with some of them. Smaller ones, of up to about 7 meV per atom, also turned up with some of the other elements, most often Mo and W."}, "notes": ["The dispersion term of r²SCAN+D4 can change abruptly with an atom's number of neighbours. As we scaled measured crystals' cells, this put steps of up to 29 meV per atom in the energies of some with Mg, and of up to 10 meV per atom in the energies of some with Ba. We didn't check this crystal or its elements' references for such a step. One could make its cell and energy wrong."], "values": {"volume_Å3_per_atom": 14.37, "density_g_per_cm3": 4.58, "formation_energy_eV_per_atom": -4.046, "band_gap_eV": 8.06, "least_direct_gap_eV": 8.08, "magnetic_order": "none"}, "structure": {"cell": {"a": 4.12, "b": 14.418, "c": 5.804}, "sites": [["Ba", "4a", 0, 0.1475, 0], ["Mg", "4a", 0, 0.4137, 0.0355], ["F", "4a", 0, 0.0791, 0.5435], ["F", "4a", 0, 0.3037, 0.2342], ["F", "4a", 0, 0.3321, 0.7713], ["F", "4a", 0, 0.4759, 0.3439]], "relaxed_in": "r²SCAN+D4", "starting_structure": "a measured one from the Crystallography Open Database", "before_relaxation": {"space_group": "Cmc2_1", "cell": {"a": 4.127, "b": 14.515, "c": 5.82}, "sites": [["Ba", "4a", 0, 0.1483, 0], ["Mg", "4a", 0, 0.4145, 0.0342], ["F", "4a", 0, 0.0789, 0.5434], ["F", "4a", 0, 0.3045, 0.2297], ["F", "4a", 0, 0.3347, 0.7692], ["F", "4a", 0, 0.4755, 0.345]]}}, "measured": ["Measured at 250 K: a = 4.127 Å, b = 14.515 Å and c = 5.820 Å (Posse et al., Acta Crystallographica B, 2009; COD 2104451). The relaxed volume is 1.1% smaller. In the measured cell, the relaxed fractional coordinates put every atom within 0.04 Å of its measured place."], "notes_on_the_results": {"notes": ["Relaxed BaMgF₄: space group Cmc2_1, 12 atoms in the primitive cell, 14.37 Å³ per atom, 4.58 g/cm³", "Neighbours: Ba has 11 F at 2.61 to 3.30 Å [2 more F at 3.79 Å]. Mg has 6 F at 1.93 to 2.06 Å [MgF₆ octahedron, angles 81 to 98°]. F1 has 2 Mg at 2.06 Å (174° apart) and 3 Ba (1 at 2.83, 1 at 3.28 and 1 at 3.30 Å). F2 has 1 Mg at 1.96 Å and 3 Ba (1 at 2.63 and 2 at 2.67 Å). F3 has 1 Mg at 1.93 Å and 3 Ba (2 at 2.61 and 1 at 2.97 Å). F4 has 2 Mg at 1.94 and 2.00 Å (152° apart) and 2 Ba at 2.87 Å. The shortest Ba–Mg distance is 3.51 Å and Mg–Mg 3.82 Å.", "Formation energy: −4.046 eV per atom, from bcc Ba (space group Im-3m), hcp Mg (space group P6_3/mmc) and F₂ molecules.", "Magnetism: no moments survive from a start with parallel spins.", "Band gap (r²SCAN+D4): 8.06 eV, indirect, from a point near k = (0.5, 0.08, 0.42) to Γ. The least direct gap is 8.08 eV, at Γ. Here k is in the reciprocal axes of the conventional cell."]}, "run_times": {"this_calculation": ["r²SCAN+D4 single point, 2 runs (12 atoms): 11 s (216 k-points) and 19 s (48 k-points, spin-polarised) on 4 vCPUs (AMD EPYC).", "r²SCAN+D4 relaxation (12 atoms, 48 k-points, 6 steps): 25 s on 4 vCPUs (AMD EPYC).", "r²SCAN+D4 single point with band energies, 2 runs (12 atoms, 48 k-points): 9 s (bands at 21 k-points) and 16 s (bands at 83 k-points) on 4 vCPUs (AMD EPYC).", "Together these used 5.3 vCPU-minutes."]}}